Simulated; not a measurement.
{"formula": "C12H22Br2MgN10O6", "space_group": "P-1", "property": "electric field gradients and quadrupole couplings", "method": {"name": "r²SCAN+rVV10", "program": "dft", "known_error": "In our tests on 74 crystals, 83 quadrupole couplings of various elements lay typically 10% from the measured ones, and within 25% four times in five, though small ones can be far off."}, "notes": ["The gradients are for atoms at rest. Vzz is the tensor's principal value of largest size. A coupling is the size of eQVzz/h, for the isotope's tabulated quadrupole moment Q (Stone, IAEA, INDC(NDS)-0833, 2021). A site's number counts its element's sites in the structure's order.", "Our tests had no ²H, and no ¹⁴N in a molecule. Where water or a CH₃, NH₃ or NH₄ group turns, a measured coupling is an average, and can be far smaller.", "The remaining notes are on the crystal's structure and ground state.", "In a crystal of molecules, the gap in r²SCAN+rVV10 was typically 35 to 45% narrower than by G₀W₀ in our tests."], "caution": "Some of these results are doubtful; see the notes after them.", "values": {"sites": {"Mg": {"Vzz_1e21_V_per_m2": -0.52, "asymmetry": 0.65, "isotope": "25Mg", "quadrupole_coupling_size_MHz": 2.48, "highest_NQR_line_MHz": 0.695}, "C1": {"Vzz_1e21_V_per_m2": -3.67, "asymmetry": 0.74}, "C2": {"Vzz_1e21_V_per_m2": 3.25, "asymmetry": 0.2}, "C3": {"Vzz_1e21_V_per_m2": -1.11, "asymmetry": 0.88}, "C4": {"Vzz_1e21_V_per_m2": 4.32, "asymmetry": 0.16}, "C5": {"Vzz_1e21_V_per_m2": -3.21, "asymmetry": 0.81}, "C6": {"Vzz_1e21_V_per_m2": 2.46, "asymmetry": 0.35}, "O1": {"Vzz_1e21_V_per_m2": -14.0, "asymmetry": 0.74, "isotope": "17O", "quadrupole_coupling_size_MHz": 8.64, "highest_NQR_line_MHz": 2.39}, "O2": {"Vzz_1e21_V_per_m2": -12.9, "asymmetry": 0.83, "isotope": "17O", "quadrupole_coupling_size_MHz": 8.0, "highest_NQR_line_MHz": 2.18}, "O3": {"Vzz_1e21_V_per_m2": -13.9, "asymmetry": 0.77, "isotope": "17O", "quadrupole_coupling_size_MHz": 8.59, "highest_NQR_line_MHz": 2.36}, "N1": {"Vzz_1e21_V_per_m2": -9.22, "asymmetry": 0.45, "isotope": "14N", "quadrupole_coupling_size_MHz": 4.56, "highest_NQR_line_MHz": 3.93}, "N2": {"Vzz_1e21_V_per_m2": -8.01, "asymmetry": 0.66, "isotope": "14N", "quadrupole_coupling_size_MHz": 3.96, "highest_NQR_line_MHz": 3.62}, "N3": {"Vzz_1e21_V_per_m2": -7.58, "asymmetry": 0.52, "isotope": "14N", "quadrupole_coupling_size_MHz": 3.74, "highest_NQR_line_MHz": 3.29}, "N4": {"Vzz_1e21_V_per_m2": -7.59, "asymmetry": 0.52, "isotope": "14N", "quadrupole_coupling_size_MHz": 3.75, "highest_NQR_line_MHz": 3.3}, "N5": {"Vzz_1e21_V_per_m2": 1.83, "asymmetry": 0.18, "isotope": "14N", "quadrupole_coupling_size_MHz": 0.903, "highest_NQR_line_MHz": 0.717}, "H1": {"Vzz_1e21_V_per_m2": 2.91, "asymmetry": 0.18, "isotope": "2H", "quadrupole_coupling_size_MHz": 0.201, "highest_NQR_line_MHz": 0.16}, "H2": {"Vzz_1e21_V_per_m2": 2.8, "asymmetry": 0.07, "isotope": "2H", "quadrupole_coupling_size_MHz": 0.194, "highest_NQR_line_MHz": 0.149}, "H3": {"Vzz_1e21_V_per_m2": 3.81, "asymmetry": 0.13, "isotope": "2H", "quadrupole_coupling_size_MHz": 0.263, "highest_NQR_line_MHz": 0.206}, "H4": {"Vzz_1e21_V_per_m2": 2.86, "asymmetry": 0.03, "isotope": "2H", "quadrupole_coupling_size_MHz": 0.198, "highest_NQR_line_MHz": 0.15}, "H5": {"Vzz_1e21_V_per_m2": 2.73, "asymmetry": 0.15, "isotope": "2H", "quadrupole_coupling_size_MHz": 0.189, "highest_NQR_line_MHz": 0.148}, "H6": {"Vzz_1e21_V_per_m2": 3.89, "asymmetry": 0.11, "isotope": "2H", "quadrupole_coupling_size_MHz": 0.269, "highest_NQR_line_MHz": 0.209}, "H7": {"Vzz_1e21_V_per_m2": 2.92, "asymmetry": 0.17, "isotope": "2H", "quadrupole_coupling_size_MHz": 0.202, "highest_NQR_line_MHz": 0.16}, "H8": {"Vzz_1e21_V_per_m2": 2.57, "asymmetry": 0.16, "isotope": "2H", "quadrupole_coupling_size_MHz": 0.178, "highest_NQR_line_MHz": 0.14}, "H9": {"Vzz_1e21_V_per_m2": 3.87, "asymmetry": 0.12, "isotope": "2H", "quadrupole_coupling_size_MHz": 0.267, "highest_NQR_line_MHz": 0.209}, "H10": {"Vzz_1e21_V_per_m2": 2.75, "asymmetry": 0.03, "isotope": "2H", "quadrupole_coupling_size_MHz": 0.19, "highest_NQR_line_MHz": 0.144}, "H11": {"Vzz_1e21_V_per_m2": 2.7, "asymmetry": 0.09, "isotope": "2H", "quadrupole_coupling_size_MHz": 0.187, "highest_NQR_line_MHz": 0.144}, "Br": {"Vzz_1e21_V_per_m2": -5.02, "asymmetry": 0.71, "Vzz_axis": "at 83° to the line to its nearest atom, an H", "isotope": "79Br", "quadrupole_coupling_size_MHz": 37.5, "highest_NQR_line_MHz": 20.2}}}, "structure": {"cell": {"a": 6.992, "b": 8.783, "c": 9.418, "alpha": 94.17, "beta": 90.18, "gamma": 111.11}, "sites": [["Mg", "1a", 0, 0, 0], ["C", "2i", 0.1915, 0.4764, 0.3265], ["C", "2i", 0.2423, 0.5097, 0.47], ["C", "2i", 0.3337, 0.0815, 0.5329], ["C", "2i", 0.3983, 0.6545, 0.5167], ["C", "2i", 0.4494, 0.7254, 0.276], ["C", "2i", 0.4951, 0.2348, 0.5806], ["O", "2i", 0.0549, 0.1845, 0.8653], ["O", "2i", 0.2318, 0.9424, 0.9019], ["O", "2i", 0.2174, 0.1641, 0.1454], ["N", "2i", 0.1018, 0.8449, 0.5319], ["N", "2i", 0.1177, 0.8913, 0.4019], ["N", "2i", 0.2369, 0.9622, 0.6167], ["N", "2i", 0.2626, 0.0395, 0.3985], ["N", "2i", 0.2965, 0.585, 0.2357], ["H", "2i", 0.0039, 0.1714, 0.7651], ["H", "2i", 0.0719, 0.3667, 0.2815], ["H", "2i", 0.1232, 0.3016, 0.8888], ["H", "2i", 0.1582, 0.4222, 0.5434], ["H", "2i", 0.2353, 0.9449, 0.7962], ["H", "2i", 0.2515, 0.8416, 0.921], ["H", "2i", 0.2433, 0.126, 0.2376], ["H", "2i", 0.2634, 0.5609, 0.1269], ["H", "2i", 0.3531, 0.2255, 0.112], ["H", "2i", 0.4359, 0.6825, 0.6296], ["H", "2i", 0.4776, 0.1979, 0.8081], ["Br", "2i", 0.2919, 0.584, 0.8932]], "relaxed_in": "r²SCAN+rVV10", "starting_structure": "a measured one from the Crystallography Open Database"}, "ground_state": {"method": "r²SCAN+rVV10", "program": "dft", "energy_above_hull_meV_per_atom": 198, "magnetic_order": "none"}, "notes_on_the_results": {"notes": ["By Löwdin's projections, Br's p orbital along the axis of Vzz holds 1.93 electrons, and the two across it 1.87 each on average. These counts move charge from anions to cations, so they compare only between sites with like neighbours, and to about 0.03 electron. In our tests an imbalance of under 0.2 electron followed the gradient poorly.", "Where the asymmetry is near 1, Vzz's sign and axis say little.", "The remaining notes are on the crystal's structure and ground state.", "Its volume ends 6% smaller than in the measured structure from which it began. The calculation leaves out thermal and zero-point expansion."]}, "run_times": {"this_property": ["r²SCAN+rVV10 single point with electric field gradients (53 atoms, 72 k-points): 28 s on 16 vCPUs (AMD EPYC).", "r²SCAN+rVV10 single point (53 atoms, 72 k-points): 35 s on 16 vCPUs (Intel Xeon).", "Together these used 17 vCPU-minutes."]}}